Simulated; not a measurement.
{"formula": "Ag2Au5Zn3", "space_group": "C2/c", "property": "Mössbauer parameters", "of": {"nucleus": "197Au"}, "method": {"name": "r²SCAN", "program": "dft", "known_error": "Those of linear gold(I) were 11 to 38% too small, and those of square-planar gold(III) up to 1.9 mm/s off, most of all where the measured one is near zero."}, "notes": ["Spin–orbit coupling is left out, which can move the gradients at and beside Au. In our tests it moved some heavy elements' by next to nothing, and Bi's in Bi₂Se₃ by over half.", "Where the asymmetry is near 1, the signs and Vzz's axis say little."], "caution": "Some of these results are doubtful; see the notes after them.", "values": {"sites": {"Au1": {"isomer_shift_mm_per_s": null, "quadrupole_splitting_mm_per_s": -0.87, "Vzz_1e21_V_per_m2": -8.09, "asymmetry": 0.26, "Vzz_axis": "along c"}, "Au2": {"isomer_shift_mm_per_s": null, "quadrupole_splitting_mm_per_s": -1.13, "Vzz_1e21_V_per_m2": -9.63, "asymmetry": 0.81, "Vzz_axis": "at 35° to its shortest bond (to Zn)"}, "Au3": {"isomer_shift_mm_per_s": null, "quadrupole_splitting_mm_per_s": 0.75, "Vzz_1e21_V_per_m2": 6.52, "asymmetry": 0.7, "Vzz_axis": "at 78° to its shortest bond (to Zn)"}}}, "structure": {"cell": {"a": 9.657, "b": 12.669, "c": 5.459, "beta": 94.8}, "sites": [["Ag", "8f", 0.1252, 0.2373, 0.1205], ["Au", "4e", 0, 0.0344, 0.25], ["Au", "8f", 0.1175, 0.3397, 0.6027], ["Au", "8f", 0.2326, 0.4545, 0.0117], ["Zn", "4e", 0, 0.4636, 0.25], ["Zn", "8f", 0.1378, 0.1399, 0.6099]], "relaxed_in": "r²SCAN", "starting_structure": "a calculated one from the Alexandria database"}, "ground_state": {"method": "r²SCAN", "program": "dft", "energy_above_hull_meV_per_atom": 26, "magnetic_order": "none"}, "notes_on_the_results": {"notes": ["The parameters are for atoms at rest. Velocities are for the γ ray of 77.3 keV. The splitting has the sign of eQVzz, for the ground level's tabulated quadrupole moment Q of +547 mb (Stone, IAEA, INDC(NDS)-0833, 2021). A site's number counts its element's sites in the structure's order.", "At Au1 the isomer shift comes out as +1.26 mm/s.", "At Au2 the isomer shift comes out as +2.14 mm/s.", "At Au3 the isomer shift comes out as +0.96 mm/s.", "At Au3, a coarser mesh of k-points changes the quadrupole splitting by 0.04 mm/s.", "By Löwdin's projections in the DFT code, Au1's d orbitals hold 9.78 electrons, and dxy + dx²−y² − (dxz + dyz)/2 − dz² is +0.01, with z along the axis of Vzz; Au2's d orbitals hold 9.79 electrons, and dxy + dx²−y² − (dxz + dyz)/2 − dz² is +0.01, with z along the axis of Vzz; Au3's d orbitals hold 9.79 electrons, and dxy + dx²−y² − (dxz + dyz)/2 − dz² is −0.01, with z along the axis of Vzz. These counts move charge from anions to cations, so they compare only between sites with like neighbours, and to about 0.03 electron. A positive imbalance makes Vzz more positive, but uneven p orbitals, which aren't counted, often outweigh it.", "The isomer shift is against a source in Pt, from the density at the nucleus by a straight line that is fitted to the measured shifts of 12 sites. It misses those by nearly a fifth of their range, so the shift isn't given as a value."]}, "run_times": {"this_property": ["r²SCAN single point with electric field gradients (20 atoms, 588 k-points): 1.8 min on 16 vCPUs (Intel Xeon).", "r²SCAN single point with electric field gradients on a coarser k-mesh as a check (20 atoms, 288 k-points): 71 s on 16 vCPUs (Intel Xeon).", "r²SCAN single point (20 atoms, 288 k-points): 58 s on 16 vCPUs (Intel Xeon).", "Together these used 63 vCPU-minutes."]}}